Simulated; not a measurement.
{"formula": "SrAu4ZnAl2", "space_group": "R-3m", "property": "Mössbauer parameters", "of": {"nucleus": "197Au"}, "method": {"name": "r²SCAN", "program": "dft", "known_error": "Those of linear gold(I) were 11 to 38% too small, and those of square-planar gold(III) up to 1.9 mm/s off, most of all where the measured one is near zero."}, "notes": ["Spin–orbit coupling is left out, which can move the gradients at and beside Au. In our tests it moved some heavy elements' by next to nothing, and Bi's in Bi₂Se₃ by over half.", "The line was fitted to shifts from −1.47 to +2.45 mm/s, so one outside that range may be further off."], "caution": "Some of these results are doubtful; see the notes after them.", "values": {"sites": {"Au1": {"isomer_shift_mm_per_s": null, "quadrupole_splitting_mm_per_s": 0.45, "Vzz_1e21_V_per_m2": 4.2, "asymmetry": 0, "Vzz_axis": "along c (towards a neighbouring Al)"}, "Au2": {"isomer_shift_mm_per_s": null, "quadrupole_splitting_mm_per_s": 0.52, "Vzz_1e21_V_per_m2": 4.9, "asymmetry": 0, "Vzz_axis": "along c (towards a neighbouring Zn)"}}}, "structure": {"cell": {"a": 4.392, "c": 28.364}, "sites": [["Sr", "3a", 0, 0, 0], ["Au", "6c", 0, 0, 0.1363], ["Au", "6c", 0, 0, 0.4059], ["Zn", "3b", 0, 0, 0.5], ["Al", "6c", 0, 0, 0.2377]], "relaxed_in": "r²SCAN", "starting_structure": "a calculated one from the Alexandria database"}, "ground_state": {"method": "r²SCAN", "program": "dft", "energy_above_hull_meV_per_atom": 97, "magnetic_order": "none"}, "notes_on_the_results": {"notes": ["The parameters are for atoms at rest. Velocities are for the γ ray of 77.3 keV. The splitting has the sign of eQVzz, for the ground level's tabulated quadrupole moment Q of +547 mb (Stone, IAEA, INDC(NDS)-0833, 2021). A site's number counts its element's sites in the structure's order.", "At Au1 the isomer shift comes out as +2.43 mm/s.", "At Au1, a coarser mesh of k-points changes the quadrupole splitting by 0.06 mm/s.", "At Au2 the isomer shift comes out as +5.91 mm/s.", "By Löwdin's projections in the DFT code, Au1's d orbitals hold 9.69 electrons, and dxy + dx²−y² − (dxz + dyz)/2 − dz² is 0.00, with z along the axis of Vzz; Au2's d orbitals hold 9.65 electrons, and dxy + dx²−y² − (dxz + dyz)/2 − dz² is −0.06, with z along the axis of Vzz. These counts move charge from anions to cations, so they compare only between sites with like neighbours, and to about 0.03 electron. A positive imbalance makes Vzz more positive, but uneven p orbitals, which aren't counted, often outweigh it.", "The isomer shift is against a source in Pt, from the density at the nucleus by a straight line that is fitted to the measured shifts of 12 sites. It misses those by nearly a fifth of their range, so the shift isn't given as a value."]}, "run_times": {"this_property": ["r²SCAN single point with electric field gradients (8 atoms, 2,700 k-points): 56 s on 4 vCPUs (Intel Xeon).", "r²SCAN single point with electric field gradients on a coarser k-mesh as a check (8 atoms, 1,350 k-points): 49 s on 4 vCPUs (Intel Xeon).", "r²SCAN single point (8 atoms, 722 k-points): 38 s on 4 vCPUs (Intel Xeon).", "Together these used 9.5 vCPU-minutes."]}}